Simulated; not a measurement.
{"formula": "Sr2ZnGa", "space_group": "Fm-3m", "property": "Bader charges", "method": {"name": "r²SCAN, with Bader's analysis of the density", "program": "our DFT code", "known_error": "In our tests on over 100 crystals, our DFT code's and VASP's mean charges of an element differed by 0.01 e in the median, and by about 0.3 e at most, in perchlorates, where our DFT code's match a calculation with all the electrons."}, "notes": ["A Bader charge is not an oxidation state: in a salt it's usually smaller, and in an alloy it also counts how the atoms share the space.", "Our own script averages the atoms' charges, and gives any maximum of the density on a bond between two like atoms of a non-metal or metalloid to those atoms.", "Electrons between the atoms, as in an electride, count as an atom's unless the density has a maximum there."], "values": {"mean_charges_e": {"Sr": 1.26, "Zn": -1.01, "Ga": -1.51}, "mean_basin_volumes_Å3": {"Sr": 21.5, "Zn": 34.1, "Ga": 39.9}}, "structure": {"cell": {"a": 7.762}, "sites": [["Sr", "8c", 0.25, 0.25, 0.25], ["Zn", "4a", 0, 0, 0], ["Ga", "4b", 0.5, 0.5, 0.5]], "relaxed_in": "r²SCAN", "starting_structure": "a calculated one from the Materials Project"}, "ground_state": {"method": "r²SCAN", "program": "our DFT code", "energy_above_hull_meV_per_atom": 63, "magnetic_order": "none"}, "notes_on_the_results": {"notes": ["The remaining notes are on the crystal's structure and ground state.", "Another structure of this formula, one from Alexandria in space group P2_1/m, lies 46 meV per atom below the crystal."]}, "run_times": {"this_property": ["Our DFT code, r²SCAN single point with Bader charges (4 atoms, 12×12×12 k-mesh): 14 s on 4 vCPUs (Intel Xeon)."]}}